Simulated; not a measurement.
{"formula": "Ba(H2PO4)2", "space_group": "Pccn", "property": "band gap under pressure", "method": {"name": "r²SCAN, from cells of slightly less and more volume with the shape and atoms relaxed, at 0 K", "program": "dft", "known_error": "In our tests of r²SCAN on nine mostly stiff crystals without moments, the gap's dE/d ln V was on average 1.0 eV from the measured one and its dE/dP 7 meV per GPa, though a soft crystal's error per GPa can be many times that."}, "notes": ["The remaining notes are on the crystal's structure and ground state.", "The gap in r²SCAN is typically 20 to 30% too narrow, by our tests."], "caution": "The crystal's structure or ground state is in some doubt; see the notes after the results.", "structure": {"cell": {"a": 7.801, "b": 10.312, "c": 8.559}, "sites": [["Ba", "4c", 0.25, 0.25, 0.0981], ["H", "8e", 0.0861, 0.5817, 0.2013], ["H", "8e", 0.1798, 0.6149, 0.9506], ["P", "8e", 0.0722, 0.5748, 0.7097], ["O", "8e", 0.0312, 0.0722, 0.2504], ["O", "8e", 0.0805, 0.1409, 0.8608], ["O", "8e", 0.0961, 0.6471, 0.8719], ["O", "8e", 0.237, 0.5687, 0.6174]], "relaxed_in": "r²SCAN", "starting_structure": "a measured one from the Crystallography Open Database"}, "values": {"gap_slope_with_pressure_meV_per_GPa": 94.9, "gap_slope_with_log_volume_eV": -3.19, "least_direct_gap_slope_with_log_volume_eV": -3.19, "hydrostatic_bulk_modulus_GPa": 33.6}, "ground_state": {"method": "r²SCAN", "program": "dft", "energy_above_hull_meV_per_atom": 0, "band_gap_eV": 6.41, "magnetic_order": "none"}, "notes_on_the_results": {"notes": ["With 2% less and more volume (steps of 0.02 in ln V), and the shape and atoms relaxed, the pressure changes by +0.70 and −0.65 GPa, which is a bulk modulus of 33.6 GPa. Each 1% of volume changes a by −0.04%, b by 0.69% and c by 0.36%.", "The r²SCAN gap changes by +65 meV when squeezed and by −62 meV when stretched, so dE/d ln V is −3.19 eV and dE/dP is 94.9 meV per GPa.", "The gap stays direct, so the least direct gap has nearly the same slope.", "The remaining notes are on the crystal's structure and ground state.", "Learned potentials relaxed some other structures of this formula and put them higher, and DFT didn't calculate them, so one may still be lower."]}, "run_times": {"this_property": ["r²SCAN relaxation in a fixed cell, 8 runs (60 atoms, 72 k-points): from 33 s (3 steps) to 88 s (8 steps) on 16 vCPUs (AMD EPYC), summing to 7.4 min.", "r²SCAN single point with band energies, 3 runs (60 atoms, 3×3×3 k-mesh, bands at 42 k-points): 24 to 38 s each on 16 vCPUs (AMD EPYC), summing to 99 s.", "Together these used 2.4 vCPU-hours."]}}